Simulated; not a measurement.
{"formula": "Pd7Au3Zn2", "space_group": "Fmmm", "property": "plasma frequency and Fermi velocity", "method": {"name": "r²SCAN", "program": "The DFT code and BoltzTraP2 26.3.1", "known_error": "In our tests on 28 metals, its plasma frequencies missed the measured ones by 13% in the median and were mostly too high, most of all in the magnets Fe and FeSn, at 1.7 and 2.6 times the measured."}, "notes": ["BoltzTraP2 interpolated the bands from 10205 irreducible k-points. The sums over the Fermi surface are at 300 K, without spin–orbit coupling. The plasma frequency is Drude's, unscreened. All electrons are taken to have one mean free path λ, which isn't calculated. Correlations that make electrons heavier are left out."], "values": {"plasma_frequency_eV": 4.85, "rms_fermi_velocity_1e5_m_per_s": 4.9, "resistivity_times_mean_free_path_1e-16_ohm_m2": 11.8, "lowest_plasma_frequency_eV": 4.74, "highest_plasma_frequency_eV": 4.97, "resistivity_times_mean_free_path_along_best_axis_1e-16_ohm_m2": 11.2, "resistivity_times_mean_free_path_along_worst_axis_1e-16_ohm_m2": 13.0}, "structure": {"cell": {"a": 5.673, "b": 7.594, "c": 17.059}, "sites": [["Pd", "4a", 0, 0, 0], ["Pd", "8f", 0.25, 0.25, 0.25], ["Pd", "16j", 0.25, 0.25, 0.0856], ["Au", "4b", 0, 0, 0.5], ["Au", "8i", 0, 0, 0.1673], ["Zn", "8i", 0, 0, 0.3333]], "relaxed_in": "r²SCAN", "starting_structure": "a calculated one from the Alexandria database"}, "ground_state": {"method": "r²SCAN", "program": "dft", "energy_above_hull_meV_per_atom": 37, "magnetic_order": "none"}, "notes_on_the_results": {"notes": ["The plasma frequency is 4.97 eV along c, 4.85 along b and 4.74 along a, with a root mean square of 4.85. On their own k-mesh, these sums have 0.58 states per eV and atom at the Fermi level.", "The resistivity times λ is 11.2 × 10⁻¹⁶ Ω m² along a, 11.4 along c and 13.0 along b, with a harmonic mean of 11.8."]}, "run_times": {"this_property": ["r²SCAN single point with band energies, 26 runs (12 atoms, 252 k-points): from 8 s (bands at 77 k-points) to 1.8 min (bands at 850 k-points) on 16 vCPUs, summing to 27 min.", "BoltzTraP2, band interpolation and Boltzmann transport, 4 runs (12 atoms, 9 bands): from 12 s (77 irreducible k-points) to 21 s (1,330 irreducible k-points) on 4 vCPUs (AMD EPYC), summing to 60 s.", "BoltzTraP2, band interpolation and Boltzmann transport, 2 runs (12 atoms, 9 bands): 53 s (3,449 irreducible k-points) and 7.6 min (10,205 irreducible k-points) on 32 vCPUs (AMD EPYC).", "Together these used 12 vCPU-hours."]}}